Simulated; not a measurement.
{"formula": "Sr5Al2Sb6", "space_group": "Pnma", "property": "point defect", "of": {"defect": "As on Sb's site", "site": ["Sb", "8d", 0.1731, 0.5557, 0.1703]}, "method": {"name": "r²SCAN+rVV10 supercell at one k-point, searched from several starting structures in PBEsol, corrected for its size, and set against HSE06's band edges", "program": "VASP 6.6.1, with our DFT code for the band edges and the permittivity, and pydefect 0.10.1 for the correction"}, "notes": ["An electron that might trap itself beside it wasn't sought. Only the nearest neighbours are listed, so longer bonds may be left out.", "The remaining notes are on the crystal's structure and ground state.", "Without spin–orbit coupling, a narrow gap in r²SCAN+rVV10 of a compound of Sb, Te, Hg or Tl can be too wide as well as too narrow."], "caution": "Some of these results are doubtful; see the notes after them.", "values": {"host_band_gap_eV": 1.29, "stable_charges": [0], "transition_levels": [], "formation_energy_with_fermi_level_at_valence_band_top_eV": {"0": -0.13}, "formation_energy_with_fermi_level_in_mid_gap_eV": -0.13, "growth_for_these_energies": {"favours_the_defect": "most", "chemical_potentials_from_elements_at_0_K_eV": {"As": -0.74, "Sb": -0.15}, "in_equilibrium_with": ["solid Sr₂Sb₃ from the Materials Project", "solid Sr₃AlSb₃ from the Materials Project", "solid Sr₃Al₂As₄ from the Materials Project"]}}, "structure": {"cell": {"a": 12.142, "b": 10.366, "c": 13.404}, "sites": [["Sr", "4c", 0.1618, 0.25, 0.1862], ["Sr", "8d", 0.0804, 0.0257, 0.763], ["Sr", "8d", 0.1688, 0.0212, 0.4648], ["Al", "4c", 0.3114, 0.25, 0.799], ["Al", "4c", 0.4216, 0.25, 0.5665], ["Sb", "4c", 0.1491, 0.25, 0.9359], ["Sb", "4c", 0.3549, 0.25, 0.3779], ["Sb", "4c", 0.4542, 0.25, 0.1213], ["Sb", "4c", 0.5018, 0.25, 0.9095], ["Sb", "8d", 0.1731, 0.5557, 0.1703]], "relaxed_in": "r²SCAN+rVV10", "starting_structure": "a calculated one from the Materials Project"}, "ground_state": {"method": "r²SCAN+rVV10", "program": "our DFT code", "energy_above_hull_meV_per_atom": 0, "magnetic_order": "none"}, "notes_on_the_results": {"notes": ["Its formation energy is below zero at every Fermi level, so either the crystal takes up this defect in bulk, or a competing phase that would limit it isn't listed.", "Charges from +2 to −2 were calculated, in a supercell of 52 atoms whose images lie 10.4 Å apart. There, at one mean-value k-point, away from Γ, VASP relaxed 18 defect structures with PBEsol, and then, with r²SCAN+rVV10, the best at each charge that the defect held. A relaxation stops, often at its first step in the second functional, once it is predicted to gain under 4 meV more in the first or 8 meV in the second, and that gain is counted. One that runs out of steps may have up to 50 meV left. The size correction (after Kumagai and Oba) uses a static permittivity of 16 to 21 by axis. Of three sites it is on the one that is lowest at a charge of 0, by 0.46 and 0.79 eV in PBEsol. Its other charges were started only there, and on another site its levels may differ. Of the five sites that Sb has, only three were calculated.", "Aligned by the mean electrostatic potential, HSE06's valence-band top lies 0.16 eV below r²SCAN+rVV10's, and its conduction-band bottom 0.08 eV above r²SCAN+rVV10's, whose gap is 1.05 eV with the supercell's settings. These values leave out spin–orbit coupling, which narrows the ground state's gap by 0.07 eV. Unless it is said below, a deep level stays put while those edges move, so its depth changes by that edge's shift.", "The defect is neutral at every Fermi level, with no level in the gap.", "At a charge of 0, it has 2 Al at 2.48 to 2.54 Å and 2 Sr at 3.13 Å, where Sb had 2 Al at 2.66 to 2.70 Å and 2 Sr at 3.18 to 3.22 Å.", "With the Fermi level at the valence-band top, the formation energy is 1.40 eV at a charge of +2. By these runs that charge is never stable, and in a larger cell the defect may not keep it.", "Another form of this crystal is 2 meV per atom lower, so this one may be unstable to a distortion that this supercell can't hold."], "on_the_method": {"known_error": "This sort of defect wasn't checked systematically, but donors' levels deeper than 0.1 eV were 0.4 eV from measured ones on average, and anion vacancies' 0.6 eV; formation energies were 0.5 eV off for Schottky and Frenkel pairs, nearly all in halides, and a like calculation of neutral oxygen vacancies was 0.8 eV off."}}, "run_times": {"this_property": ["Our DFT code, r²SCAN single point, 2 runs (52 atoms): 15 s (8 k-points) and 30 s (24 k-points) on 16 vCPUs (AMD EPYC).", "Our DFT code, r²SCAN single point with band energies, 4 runs (52 atoms): from 29 s (3×3×3 k-mesh, bands at 4 k-points) to 73 s (8 k-points, bands at 43 k-points) on 16 vCPUs (AMD EPYC), summing to 3.2 min.", "Our DFT code, HSE06 single point with band energies (52 atoms, 4 k-points, bands at 2 k-points): 38 min on 32 vCPUs (AMD EPYC).", "Our DFT code, r²SCAN DFPT Γ-point phonons, permittivity and Born charges with their ground state (52 atoms, 3×3×3 k-mesh, further k-points of its own for the field's response): 17 min on 16 vCPUs (AMD EPYC).", "pydefect, finite-size charge corrections, 15 runs: 2 to 3 s each on 4 vCPUs (AMD EPYC), summing to 37 s.", "Its runs, timed or not, include those on the perfect crystal, and any on an element, but not those behind its hull of competing phases."]}}